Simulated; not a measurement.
{"formula": "KFePaO5", "space_group": "C2/c", "property": "magnetic ground state among collinear orders", "method": {"name": "r²SCAN+U (U = 2.5 eV on Fe)", "program": "dft", "known_error": "On oxides and halides with a U in our tests, it told rightly whether a magnet has a net moment or is an antiferromagnet in 158 of 184, missed measured ordered moments by 0.3 μB on average, and gave an order to 10 of 11 that really have none."}, "notes": ["The moments are spins alone, and a site's is that within a sphere whose radius is about 0.4 of its atom's shortest bond.", "A label such as O2 counts that element's sites, in the structure's order.", "The values with spin–orbit coupling rest on a further run, with no atom moved and the spins started along c. All the others leave it out.", "Few compounds of Pa have been made, so a missing competing phase is likelier than usual.", "The ground state's band edges weren't searched for again with spin–orbit coupling, so its gap with that may be too wide. The ground state's two gaps alone don't show whether spin–orbit coupling has inverted the bands.", "In our tests on oxides, the gap in r²SCAN with a U missed measured ones by 0.5 eV on average, and was about as often too wide as too narrow.", "With spin–orbit coupling a gap in r²SCAN+U is usually too narrow, unless the bands are inverted, so it needn't be nearer the real one than the gap without."], "caution": "Some of these results are doubtful; see the notes after them.", "structure": {"cell": {"a": 7.854, "b": 9.955, "c": 7.913, "beta": 120.26}, "sites": [["K", "4e", 0, 0.3361, 0.25], ["Fe", "4e", 0, 0.6886, 0.25], ["Pa", "4a", 0, 0, 0], ["O", "4e", 0, 0.077, 0.25], ["O", "8f", 0.0953, 0.1989, 0.6383], ["O", "8f", 0.1976, 0.4296, 0.8737]], "relaxed_in": "r²SCAN+U (U = 2.5 eV on Fe)", "starting_structure": "a calculated one from the Alexandria database"}, "values": {"magnetic_order": "antiferromagnetic", "kind_of_order_is_decided_in_this_method": true, "net_moment_μB_per_formula_unit": 0.0, "site_moments_μB": {"Fe": [3.18, -3.18], "O2": [0.06, -0.06], "O3": [0.06, -0.06]}, "with_spin_orbit": {"sizes_of_spin_moments_μB": {"Fe": 3.19}}, "without_it_on_the_same_k_points": {"sizes_of_spin_moments_μB": {"Fe": 3.18}}, "list_of_orders": [{"order": "the ground state's order (spins opposed in all of the Fe–Fe pairs at 4.11 Å, none at 5.45 Å and all at 6.34 Å)", "energy_meV_per_magnetic_atom": -6.9}, {"order": "spins opposed in half of the Fe–Fe pairs at 4.11 Å, all at 5.45 Å and half at 6.34 Å", "energy_meV_per_magnetic_atom": -3.3}, {"order": "spins opposed in all of the Fe–Fe pairs at 4.11 Å, half at 5.45 Å and half at 6.34 Å", "energy_meV_per_magnetic_atom": -1.0}, {"order": "parallel spins", "energy_meV_per_magnetic_atom": 0}]}, "ground_state": {"method": "r²SCAN+U", "program": "dft", "energy_above_hull_meV_per_atom": 148}, "notes_on_the_results": {"notes": ["By their coarse meshes of k-points, the list's energies can be several meV off.", "Spins are opposed in all of the Fe–Fe pairs at 4.11 Å and in none at 5.45 Å. The spins form alternating (100) layers, 3.4 Å apart.", "This is the lowest state found from 16 collinear starts. The list's distances and energies, per Fe, are from rougher runs with fewer k-points, on the structure relaxed from parallel spins. With the full k-points, and relaxed only where that promised a gain, this state lies 6.8 meV per Fe below parallel spins. Relaxing this order promised next to no gain, so its structure is the one to which the parallel start relaxed. The list leaves out further states, from +1.3 up.", "The electrons with a U may settle in several states, and this is the lowest that a search found in this cell."]}}